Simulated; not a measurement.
{"formula": "KNa2LiBr4", "space_group": "Cmcm", "property": "Bader charges", "method": {"name": "r²SCAN+rVV10, with Bader's analysis of the density", "program": "our DFT code", "known_error": "In our tests on over 100 crystals, our DFT code's and VASP's mean charges of an element differed by 0.01 e in the median, and by about 0.3 e at most, in perchlorates, where our DFT code's match a calculation with all the electrons."}, "notes": ["A Bader charge is not an oxidation state: in a salt it's usually smaller, and in an alloy it also counts how the atoms share the space.", "Our own script averages the atoms' charges, and gives any maximum of the density on a bond between two like atoms of a non-metal or metalloid to those atoms.", "The remaining notes are on the crystal's structure and ground state.", "The gap of a halide in r²SCAN+rVV10 is typically 25 to 35% too narrow, by our tests."], "structure": {"cell": {"a": 4.229, "b": 14.231, "c": 14.532}, "sites": [["K", "4c", 0, 0.1165, 0.25], ["Na", "8f", 0, 0.3707, 0.0504], ["Li", "4c", 0, 0.8447, 0.25], ["Br", "4a", 0, 0, 0], ["Br", "4c", 0, 0.44, 0.25], ["Br", "8f", 0, 0.263, 0.618]], "relaxed_in": "r²SCAN+rVV10", "starting_structure": "a calculated one from the Alexandria database"}, "values": {"mean_charges_e": {"K": 0.85, "Na": 0.87, "Li": 0.89, "Br": -0.87}, "mean_basin_volumes_Å3": {"K": 22.1, "Na": 9.6, "Li": 3.6, "Br": 43.4}}, "ground_state": {"method": "r²SCAN+rVV10", "program": "our DFT code", "energy_above_hull_meV_per_atom": 17, "magnetic_order": "none"}, "run_times": {"this_property": ["Our DFT code, r²SCAN+rVV10 single point with Bader charges (16 atoms, 96 k-points): 17 s on 16 vCPUs (Intel Xeon)."]}}